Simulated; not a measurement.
{"formula": "CuHg2AlTe4", "space_group": "Pmn2_1", "property": "point defect", "of": {"defect": "Mg on Cu's site"}, "method": {"name": "r²SCAN+rVV10 supercell at one k-point, searched from several starting structures in PBEsol, corrected for its size, and set against HSE06's band edges", "program": "VASP 6.6.1, with our DFT code for the band edges and the permittivity, and pydefect 0.10.1 for the correction"}, "notes": ["Charges from +1 to −1 were calculated, in a supercell of 48 atoms whose images lie 10.6 Å apart. There, at one mean-value k-point, away from Γ, VASP relaxed nine defect structures with PBEsol, and then, with r²SCAN+rVV10, the best at each charge that the defect held. A relaxation stops, often at its first step in the second functional, once it is predicted to gain under 4 meV more in the first or 8 meV in the second, and that gain is counted. One that runs out of steps may have up to 50 meV left. The size correction (after Kumagai and Oba) uses a static permittivity of 13.6 to 15.5 by axis, from our DFT code's perturbation theory with r²SCAN. That functional gives this crystal a direct gap of only 0.54 eV, so the permittivity is a rough one, from a coarse k-mesh that avoids the points of high symmetry.", "Only the nearest neighbours are listed, so longer bonds may be left out.", "The remaining notes are on the crystal's structure and ground state.", "The ground state's two gaps alone don't show whether spin–orbit coupling has inverted the bands.", "r²SCAN+rVV10 puts Cu's and Ag's filled d levels too high, so such a compound's gap is typically 0.6 to 1.1 eV too narrow, and can close.", "With spin–orbit coupling a gap in r²SCAN+rVV10 is usually too narrow, unless the bands are inverted, so it needn't be nearer the real one than the gap without."], "structure": {"cell": {"a": 8.758, "b": 7.67, "c": 7.291}, "sites": [["Cu", "2a", 0, 0.1577, 0], ["Hg", "4b", 0.2475, 0.3282, 0.4918], ["Al", "2a", 0, 0.8324, 0.4999], ["Te", "2a", 0, 0.1446, 0.6475], ["Te", "2a", 0, 0.8524, 0.1398], ["Te", "4b", 0.244, 0.3191, 0.1053]], "relaxed_in": "r²SCAN+rVV10", "starting_structure": "a calculated one from the Alexandria database"}, "values": {"host_band_gap_eV": 1.01, "stable_charges": [1, 0], "transition_levels": [{"charges": "+1/0", "above_valence_band_eV": 1.01, "below_conduction_band_eV": 0.01, "kind": "shallow donor"}], "formation_energy_with_fermi_level_at_valence_band_top_eV": {"+1": -0.2, "0": 0.8, "-1": 1.82}, "formation_energy_with_fermi_level_in_mid_gap_eV": 0.3, "growth_for_these_energies": {"favours_the_defect": "most", "chemical_potentials_from_elements_at_0_K_eV": {"Mg": -1.74, "Cu": 0.0}, "in_equilibrium_with": ["the phases into which the crystal would decompose, in its place", "elemental Cu", "solid HgTe from the Materials Project", "solid CuAlTe₂ from the Materials Project", "solid MgTe from the Materials Project", "solid HgAl₂Te₄ from the Materials Project"]}}, "ground_state": {"method": "r²SCAN+rVV10", "program": "our DFT code", "energy_above_hull_meV_per_atom": 7, "magnetic_order": "none"}, "notes_on_the_results": {"notes": ["Aligned by the mean electrostatic potential, HSE06's valence-band top lies 0.31 eV below r²SCAN+rVV10's, and its conduction-band bottom 0.18 eV above r²SCAN+rVV10's, whose gap is 0.52 eV with the supercell's settings. These values leave out spin–orbit coupling, which narrows the ground state's gap by 0.19 eV. Unless it is said below, a deep level stays put while those edges move, so its depth changes by that edge's shift.", "The level (+1/0) is shallow: no deeper state of its electron was found by a search that began in PBEsol, and a hydrogen-like model with a calculated band mass of 0.086 free-electron masses binds it by under 0.01 eV. No negative state was found to be stable in the gap (though −1 misses by under 0.01 eV).", "At a charge of +1, it has 4 Te at 2.74 to 2.78 Å, where Cu had 4 Te at 2.55 to 2.59 Å.", "At a charge of −1 it or the atoms near it can rearrange, but the best such structure that was found misses being stable by 0.00 eV where it comes nearest: it has 4 Te at 2.78 to 2.83 Å and 1 Hg at 3.24 Å, where Cu had 4 Te at 2.55 to 2.59 Å, and lies 0.3 Å off the site, and one Hg atom has moved 2.3 Å off its site.", "These energies put the crystal 7 meV per atom above its competing phases of other formulas, which is within the functional's error, so it is taken as level with them, which narrows the chemical potentials' range or fixes them.", "At a charge of −1 the extra electrons spread widely from each of the search's usual starting structures that settled in PBEsol, whose conduction band lies too low. So three distorted starting structures were relaxed again at a k-point where that band lies 0.32 eV higher. The lowest structure that kept those electrons localised was relaxed in r²SCAN+rVV10 at the usual k-point, and kept them there too.", "With the Fermi level less than 0.20 eV above the valence-band top its energy is below zero, so it would form until it had pushed the Fermi level back."], "on_the_method": {"known_error": "Twenty donors' levels were 0.15 eV from measured ones on average, but the seven deeper than 0.1 eV were 0.4 off and the worst 1.4; formation energies were 0.5 eV off for Schottky and Frenkel pairs, nearly all in halides, and a like calculation of neutral oxygen vacancies was 0.8 eV off."}}, "run_times": {"this_property": ["Our DFT code, r²SCAN single point, 2 runs (16 atoms): 10 s (24 k-points) and 51 s (96 k-points) on 4 vCPUs.", "Our DFT code, r²SCAN single point with band energies, 2 runs (16 atoms): 12 s (54 k-points, bands at 4 k-points) and 19 s (48 k-points, bands at 74 k-points) on 16 vCPUs (Intel Xeon).", "Our DFT code, r²SCAN single point with band energies (16 atoms, 48 k-points, bands at 4 k-points): 52 s on 4 vCPUs (Intel Xeon Platinum 8488C).", "Our DFT code, HSE06 single point with band energies (16 atoms, 36 k-points, bands at 1 k-point): 3.7 min on 32 vCPUs (Intel Xeon).", "Our DFT code, HSE06 single point (16 atoms, 36 k-points): 1.9 min on 32 vCPUs (Intel Xeon).", "Our DFT code, r²SCAN DFPT permittivity and Born charges with their ground state (16 atoms, 3×3×3 k-mesh): 8.8 min on 16 vCPUs (AMD EPYC).", "Our DFT code, r²SCAN DFPT Γ-point phonons with their ground state (16 atoms, 3×3×3 k-mesh): 1.7 h on 16 vCPUs (AMD EPYC).", "pydefect, finite-size charge corrections, 9 runs: 2 to 4 s each on 4 vCPUs (Intel Xeon), summing to 23 s.", "Its runs, timed or not, include those on the perfect crystal, and any on an element, but not those behind its hull of competing phases."]}}